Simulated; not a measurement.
{"formula": "LiInS2", "space_group": "Pna2_1", "property": "an insulator's optical gap, which is its quasiparticle gap less the exciton's binding", "method": {"name": "G₀W₀ with the Wannier–Mott model, starting from the crystal as relaxed in r²SCAN", "program": "dft", "as_run": ["Optical gap by G₀W₀, with the Wannier–Mott model in place of the Bethe–Salpeter equation, in the DFT code, from r²SCAN's states on its structure from r²SCAN. Spin–orbit coupling, phonons and the ions' screening are left out."], "by_quantity": ["optical gap: G₀W₀ and the Wannier–Mott model, for the lowest exciton, which may be dark or indirect; with the binding by the Wannier–Mott model"], "in_general": "The lowest singlet exciton's binding energy is taken off G₀W₀'s gap from r²SCAN, which copper can make 1 eV too low. Spin–orbit coupling, phonons and the ions' screening are left out. The result missed 45 measured optical gaps above 3 eV by 0.4 eV on average, against HSE06's 0.8. It was 0.3 eV too high in d⁰ and f⁰ oxides under 5 eV, probably partly because our basis is incomplete, and averaged 0.3 too low above 5 eV. The DFT code calculates the quasiparticle levels and solves the equation. Our own scripts extrapolate both in k-points and basis, subtract the binding from the gap, and use the Wannier–Mott formula for an exciton that is too wide.", "caveats": ["No parameter was fitted to measurement, but r²SCAN is G₀W₀'s usual start here because it came nearest to measured gaps in tests, which may have included this crystal."]}, "notes": ["Optical gap by G₀W₀, with the Wannier–Mott model in place of the Bethe–Salpeter equation, in the DFT code, from r²SCAN's states on its structure from r²SCAN. Spin–orbit coupling, phonons and the ions' screening are left out."], "caution": "Some of these results are doubtful; see the notes after them.", "values": {"optical_gap_by_G₀W₀_and_the_Wannier–Mott_model_in_eV": "3.75 (with the binding by the Wannier–Mott model)", "energy_of_the_lowest_direct_exciton_by_G₀W₀_and_the_Wannier–Mott_model_in_eV": 3.75, "excess_of_the_least_direct_gap_over_the_band_gap_by_G₀W₀_before_the_exciton_in_eV": 0, "binding_energy_of_the_exciton_that_the_optical_gap_counts_in_eV": "0.15 (by the Wannier–Mott model)", "band_gap_by_G₀W₀_before_the_exciton_in_eV": 3.9, "is_found_to_have_a_dark_or_weak_lowest_exciton_with_no_bright_line_within_0.4_eV_(counted_as_no_if_its_brightness_isn't_calculated)": false}, "structure": {"cell": {"a": 6.934, "b": 8.095, "c": 6.527}, "sites": [["Li", "4a", 0.0852, 0.1242, 0], ["In", "4a", 0.0812, 0.6256, 0.0019], ["S", "4a", 0.081, 0.6279, 0.3818], ["S", "4a", 0.083, 0.1231, 0.3751]], "relaxed_in": "r²SCAN", "starting_structure": "a measured one from the Crystallography Open Database"}, "notes_on_the_results": {"notes": ["Band gap by G₀W₀: 3.90 eV, direct, at Γ.", "The exciton is too wide for the equation's k-meshes, so its binding there isn't settled. The Wannier–Mott model stands in, with r²SCAN's masses and an electronic permittivity of 4.59 by perturbation theory. It gives a binding energy of 0.15 eV. The exciton's brightness isn't calculated.", "Optical gap: 3.75 eV, with a numerical error of about 0.09 eV.", "Spin–orbit coupling narrows r²SCAN's gap by 0.02 eV, which isn't included."], "on_the_method": {"caveats": ["The exciton is too wide for the equation's k-meshes, so its binding there isn't settled. The Wannier–Mott model stands in, with r²SCAN's masses and an electronic permittivity of 4.59 by perturbation theory. It gives a binding energy of 0.15 eV."], "uncertainty_of_the_calculation": {"optical gap": "0.09 eV"}}}, "run_times": {"this_calculation": ["G₀W₀@r²SCAN quasiparticle energies with their ground state, 4 runs (16 atoms): from 15 s (2 k-points, 888 bands, 100 eV screening cutoff) to 2.1 min (8 k-points, 888 bands, 100 eV screening cutoff) on 4 vCPUs, summing to 4.5 min.", "G₀W₀@r²SCAN quasiparticle energies with their ground state, 2 runs (16 atoms): 38 s (16 k-points, 888 bands, 100 eV screening cutoff) and 78 s (2 k-points, 3,560 bands, 260 eV screening cutoff) on 16 vCPUs (AMD EPYC).", "r²SCAN single point with band energies (16 atoms, 36 k-points, bands at 2 k-points): 7 s on 4 vCPUs (AMD EPYC).", "r²SCAN single point with band energies, 2 runs (16 atoms, 120 k-points): 7 s (bands at 12 k-points) and 18 s (bands at 53 k-points) on 16 vCPUs (AMD EPYC).", "r²SCAN DFPT permittivity and Born charges with their ground state (16 atoms, 72 k-points, 288-point k-mesh for the field's response in a reduced basis, 8×8×8 k-mesh for the sum of the electric susceptibility): 2.7 min on 16 vCPUs (AMD EPYC).", "BSE@r²SCAN singlet and triplet excitons with their ground state and RPA screening, 4 runs (16 atoms, 12 valence and 4 conduction bands, 294 empty bands in the screening, 50 eV screening cutoff): from 29 s (3×3×3 k-mesh) to 4.7 min (108 k-points) on 16 vCPUs, summing to 10 min.", "r²SCAN+SOC single point with band energies (16 atoms, 36 k-points, with a search for the band edges over many further k-points): 11 s on 16 vCPUs (AMD EPYC).", "Together these used 4.5 vCPU-hours."]}}